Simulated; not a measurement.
{"formula": "CuVO3", "space_group": "R-3", "property": "point defect", "of": {"defect": "Mo on V's site"}, "method": {"name": "HSE06 supercell at one k-point, with the atoms held where r²SCAN left them after a search in PBEsol, and corrected for its size", "program": "VASP 6.6.1, with our DFT code for the band gap and the permittivities, and pydefect 0.10.1 for the correction", "known_error": "Twenty donors' levels were 0.13 eV from measured ones on average, but the eight deeper than 0.1 eV were 0.3 off and the worst 1.2."}, "notes": ["Charges from +1 to −1 were calculated, in a supercell of 80 atoms whose images lie 9.9 Å apart. There, at one mean-value k-point, away from Γ, VASP relaxed ten defect structures with PBEsol, and then, with r²SCAN, the best at each charge that the defect held. A relaxation stops, often at its first step in the second functional, once it is predicted to gain under 4 meV more in the first or 8 meV in the second, and that gain is counted. One that runs out of steps may have up to 50 meV left. The size correction (after Kumagai and Oba) uses a static permittivity of 17 to 46 by axis.", "Where Mo has a partly filled d or f shell, its levels are less sure, since its structures and spins are r²SCAN's, and a hybrid too can misplace such a shell.", "Only the nearest neighbours are listed, so longer bonds may be left out.", "The remaining notes are on the crystal's structure and ground state.", "r²SCAN puts Cu's and Ag's filled d levels too high, so such a compound's gap is typically 0.8 to 1.5 eV too narrow, and can close."], "caution": "Some of these results are doubtful; see the notes after them.", "values": {"host_band_gap_eV": 1.45, "stable_charges": [1, 0], "transition_levels": [{"charges": "+1/0", "above_valence_band_eV": null, "below_conduction_band_eV": null}]}, "structure": {"cell": {"a": 4.929, "c": 14.059}, "sites": [["Cu", "6c", 0, 0, 0.1415], ["V", "6c", 0, 0, 0.3552], ["O", "18f", 0.0078, 0.37, 0.9237]], "relaxed_in": "r²SCAN", "starting_structure": "a calculated one from the Materials Project"}, "ground_state": {"method": "r²SCAN", "program": "our DFT code", "energy_above_hull_meV_per_atom": 0, "magnetic_order": "none"}, "notes_on_the_results": {"notes": ["VASP then ran HSE06 on three of the defect's structures and on the perfect cell, with the atoms held. Those are the states that were stable in r²SCAN or might become so, and the hybrid hasn't tested any other charge. The valence-band top is the perfect cell's highest level, moved by r²SCAN's step from its k-point to the true top, and the gap of 1.5 eV is HSE06's by our DFT code.", "A carrier that is widely spread in r²SCAN isn't shown to be localised in the hybrid. In so small a cell its exchange with itself and the size correction then make its level too deep, so that isn't settled.", "As the Fermi level rises through the gap, the defect's charge goes from +1 to 0. (+1/0) isn't settled, and came out 0.67 eV above the valence-band top and 0.78 eV below the conduction-band bottom. No negative state was found to be stable in the gap (though the crossing (0/−1) lies only 0.06 eV inside the conduction band).", "Counting from the valence-band top, the study from r²SCAN's energies, in the same gap, has (+1/0) at 1.25 eV; (0/−1) at 1.33 eV.", "At a charge of +1, it has 6 O at 1.83 to 2.06 Å, where V had 6 O at 1.77 to 2.07 Å. At a charge of 0, with one unpaired electron and 44% of the atoms' spin on one V, it has 6 O at 1.84 to 2.09 Å, where V had 6 O at 1.77 to 2.07 Å.", "At a charge of 0, HSE06 leaves a force of 1.2 eV/Å, net of any in the perfect cell, on an atom, so that state might gain up to some tenths of an eV by relaxing."]}, "run_times": {"this_property": ["Our DFT code, r²SCAN single point (10 atoms, 98 k-points): 5 s on 4 vCPUs (AMD EPYC).", "Our DFT code, HSE06 single point with band energies (10 atoms, 196 k-points, bands at 6 k-points): 85 s on 16 vCPUs (AMD EPYC).", "Our DFT code, r²SCAN single point with band energies (10 atoms, 200 k-points, bands at 4 k-points): 5 s on 4 vCPUs (AMD EPYC).", "Our DFT code, r²SCAN DFPT Γ-point phonons, permittivity and Born charges with their ground state (10 atoms, 432 k-points, further k-points of its own for the field's response): 3.4 min on 4 vCPUs (Intel Xeon Platinum 8259CL).", "pydefect, finite-size charge corrections, 11 runs: 2 to 3 s each on 4 vCPUs, summing to 28 s.", "Its runs, timed or not, include those on the perfect crystal, and the semilocal search for the defect's structures."]}}